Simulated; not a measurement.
{"formula": "MnC4N6", "space_group": "Pnnm", "property": "refractive index and optical absorption", "method": {"name": "r²SCAN by independent particles, moved to HSE06's gap, without excitons, local fields, phonons or spin–orbit coupling", "program": "dft", "known_error": "We have no test on magnets, and in our tests on 54 other crystals with direct gaps over 1.2 eV, it missed the refractive index measured below the gap by 3% on average."}, "notes": ["In a magnet one shift for all transitions is crude, and those within an ion's own shell, which colour many such crystals, are missing.", "The onsets share the error of HSE06's gap. We have no test on such salts of divalent manganese, and in our tests on ten ionic halides without moments, to which it gave 4 to 6 eV, HSE06 was 1.1 to 2.6 eV narrower than the measured band gap.", "Coordinates of k are in the reciprocal axes of the conventional cell.", "The remaining notes are on the crystal's structure and ground state.", "r²SCAN can choose the wrong magnetic order, or give one to a crystal that really has none."], "caution": "The crystal's structure or ground state is in some doubt; see the notes after the results.", "values": {"refractive_index_at_long_wavelengths": 1.69, "electronic_permittivity": 2.85, "refractive_index_at_589_nm": 1.72, "refractive_index_at_589_nm_by_polarisation": {"along a": 1.51, "along b": 1.54, "along c": 2.05}, "birefringence_at_long_wavelengths": 0.507, "birefringence_at_589_nm": 0.538, "abbe_number": 36, "onset_of_direct_absorption_at_1_per_μm_eV": 5.0, "onset_above_band_gap_eV": 0.09, "onset_of_direct_absorption_at_10_per_μm_eV": 5.44, "direct_absorption_at_589_nm_per_μm": 0, "efficiency_of_an_ideal_solar_cell_0.5_μm_thick_by_direct_absorption_percent": 0.0}, "structure": {"cell": {"a": 6.195, "b": 7.284, "c": 7.545}, "sites": [["Mn", "2a", 0, 0, 0], ["C", "8h", 0.2459, 0.3488, 0.1503], ["N", "4g", 0.1812, 0.2807, 0], ["N", "8h", 0.2072, 0.899, 0.2084]], "relaxed_in": "r²SCAN", "starting_structure": "a measured one from the Crystallography Open Database"}, "ground_state": {"method": "r²SCAN", "program": "dft", "energy_above_hull_meV_per_atom": 301, "magnetic_order": "antiferromagnetic"}, "notes_on_the_results": {"notes": ["Every transition is moved up by 1.96 eV, which makes the least direct gap 4.91 eV, as in HSE06. That is also its band gap.", "The transition across r²SCAN's least direct gap, at the zone-boundary point k = (0.5, 0, 0), is weak: its Kane energy 2|p|²/m is 0.01 eV, as a mean over polarisations (0.01 along a, 0.03 along b and 0.00 along c). The first transition at that point whose mean Kane energy is 1 eV or more lies 1.64 eV higher.", "Some polarisation reaches 1 per μm at 4.96 eV, and at 5.05 eV all of them do, a spread of 0.10 eV. By axis, it is first reached at 4.96 eV along a, 4.99 eV along b and 5.05 eV along c. In between, the strongest absorption falls back to 1.8 per μm, at 5.04 eV.", "Up to 12 eV, the mean ε₂, smoothed by 0.1 eV, has 5 peaks, of which the lowest in energy and the most prominent are 1.2 at 5.5 eV, 2.7 at 6.8 eV, 4.7 at 8.1 eV and 3.0 at 10.3 eV.", "The remaining notes are on the crystal's structure and ground state.", "Without a U, the gap in r²SCAN of a compound with moments on an open d shell can be several times too narrow."]}, "run_times": {"this_property": ["HSE06 single point with band energies (22 atoms, 36 k-points, bands at 6 k-points, spin-polarised): 53 s on 16 vCPUs (AMD EPYC).", "r²SCAN single point with independent-particle optics, 2 runs (22 atoms, 120 k-points, spin-polarised): 33 s (1 k-point for the optics, 46 empty bands) and 15 min (81 empty bands, k·p interpolation between the k-points) on 16 vCPUs (AMD EPYC).", "Together these used 4.3 vCPU-hours."]}}